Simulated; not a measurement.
{"formula": "KNa4SnSb3", "space_group": "P2_1/c", "property": "electric field gradients and quadrupole couplings", "method": {"name": "r²SCAN+rVV10", "program": "dft", "known_error": "In our tests on 74 crystals, 83 quadrupole couplings of various elements lay typically 10% from the measured ones, and within 25% four times in five, though small ones can be far off."}, "notes": ["The gradients are for atoms at rest. Vzz is the tensor's principal value of largest size. A coupling is the size of eQVzz/h, for the isotope's tabulated quadrupole moment Q (Stone, IAEA, INDC(NDS)-0833, 2021). A site's number counts its element's sites in the structure's order.", "Spin–orbit coupling is left out, which can move the gradients at and beside Sn and Sb. In our tests it moved some heavy elements' by next to nothing, and Bi's in Bi₂Se₃ by over half.", "The remaining notes are on the crystal's structure and ground state.", "Without spin–orbit coupling, a narrow gap in r²SCAN+rVV10 of a compound of Sb, Te, Hg or Tl can be too wide as well as too narrow.", "With spin–orbit coupling a gap in r²SCAN+rVV10 is usually too narrow, so it needn't be nearer the real one than the gap without."], "caution": "Some of these results are doubtful; see the notes after them.", "values": {"sites": {"K": {"Vzz_1e21_V_per_m2": 1.3, "asymmetry": 0.23, "isotope": "39K", "quadrupole_coupling_size_MHz": 1.89, "highest_NQR_line_MHz": 0.953}, "Na1": {"Vzz_1e21_V_per_m2": -0.44, "asymmetry": 0.54, "isotope": "23Na", "quadrupole_coupling_size_MHz": 1.1, "highest_NQR_line_MHz": 0.575}, "Na2": {"Vzz_1e21_V_per_m2": -0.31, "asymmetry": 0.58, "isotope": "23Na", "quadrupole_coupling_size_MHz": 0.791, "highest_NQR_line_MHz": 0.418}, "Na3": {"Vzz_1e21_V_per_m2": -0.9, "asymmetry": 0.72, "isotope": "23Na", "quadrupole_coupling_size_MHz": 2.26, "highest_NQR_line_MHz": 1.22}, "Na4": {"Vzz_1e21_V_per_m2": 0.73, "asymmetry": 0.26, "isotope": "23Na", "quadrupole_coupling_size_MHz": 1.83, "highest_NQR_line_MHz": 0.924}, "Sn": {"Vzz_1e21_V_per_m2": -5.43, "asymmetry": 0.87}, "Sb1": {"Vzz_1e21_V_per_m2": 32.8, "asymmetry": 0.2, "Vzz_axis": "towards a neighbouring Sn", "isotope": "121Sb", "quadrupole_coupling_size_MHz": 430, "highest_NQR_line_MHz": 128}, "Sb2": {"Vzz_1e21_V_per_m2": 32.7, "asymmetry": 0.23, "Vzz_axis": "towards a neighbouring Sn", "isotope": "121Sb", "quadrupole_coupling_size_MHz": 429, "highest_NQR_line_MHz": 127}, "Sb3": {"Vzz_1e21_V_per_m2": -34.1, "asymmetry": 0.46, "Vzz_axis": "at 88° to its shortest bond (to Sn)", "isotope": "121Sb", "quadrupole_coupling_size_MHz": 448, "highest_NQR_line_MHz": 129}}}, "structure": {"cell": {"a": 9.113, "b": 8.237, "c": 17.21, "beta": 121.56}, "sites": [["K", "4e", 0.0905, 0.0225, 0.4128], ["Na", "4e", 0.1614, 0.1629, 0.082], ["Na", "4e", 0.1702, 0.6268, 0.7414], ["Na", "4e", 0.2272, 0.5489, 0.4066], ["Na", "4e", 0.4304, 0.5074, 0.2584], ["Sn", "4e", 0.4799, 0.1528, 0.4098], ["Sb", "4e", 0.1656, 0.2399, 0.7606], ["Sb", "4e", 0.2311, 0.7117, 0.585], ["Sb", "4e", 0.4864, 0.201, 0.5775]], "relaxed_in": "r²SCAN+rVV10", "starting_structure": "a calculated one from the Materials Project"}, "ground_state": {"method": "r²SCAN+rVV10", "program": "dft", "energy_above_hull_meV_per_atom": 3, "magnetic_order": "none"}, "notes_on_the_results": {"notes": ["By Löwdin's projections, Sb1's p orbital along the axis of Vzz holds 1.11 electrons, and the two across it 1.63 each on average; Sb2's p orbital along the axis of Vzz holds 1.11 electrons, and the two across it 1.63 each on average; Sb3's p orbital along the axis of Vzz holds 1.68 electrons, and the two across it 1.19 each on average. These counts move charge from anions to cations, so they compare only between sites with like neighbours, and to about 0.03 electron. In our tests such counts followed large changes of a gradient, but not always those of about 10%.", "Where the asymmetry is near 1, Vzz's sign and axis say little.", "The remaining notes are on the crystal's structure and ground state.", "The ground state's band edges weren't searched for again with spin–orbit coupling, so its gap with that may be too wide."]}, "run_times": {"this_property": ["r²SCAN+rVV10 single point with electric field gradients (36 atoms, 36 k-points): 37 s on 16 vCPUs (AMD EPYC).", "r²SCAN+rVV10 single point (36 atoms, 36 k-points): 49 s on 16 vCPUs (AMD EPYC).", "Together these used 23 vCPU-minutes."]}}